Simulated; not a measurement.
{"formula": "SrAu2GeS4", "space_group": "I222", "property": "second-order optical susceptibility", "method": {"name": "r²SCAN perturbation theory to third order, for the electrons at low frequency with the ions held, on the structure from r²SCAN+rVV10", "program": "The DFT code, with our own scripts for the figures over directions", "known_error": "In our tests on CdTe, ZnGeP₂, GaAs and ZnO, whose gaps in r²SCAN are under 1.5 eV, the largest entries were 1.2, 1.2, 1.35 and 3.2 times those measured with infrared light (ZnO's by Zu et al., arXiv:2304.14532), and a smaller entry was far rougher."}, "notes": ["The response has local fields but no excitons, and keeps r²SCAN's own gap, which is about 1.0 eV on its k-mesh, though a mesh can miss the band edges.", "d is half of χ⁽²⁾, in Voigt's notation with x, y and z along a, b and c. Symmetry, and Kleinman's at low frequency, gives the entries that aren't listed, and all change sign in the inverted crystal.", "A powder's d is Kurtz and Perry's root mean square over orientations, which ignores phase matching. The largest d is a size, without its sign.", "The values leave out spin–orbit coupling."], "caution": "The crystal's structure or ground state is in some doubt; see the notes after the results.", "values": {"powder_d_pm_per_V": 9.63, "largest_d_with_pump_and_harmonic_polarised_alike_pm_per_V": 13.2, "light_polarised_for_that_d": "at θ = 55° from z and φ = 45° from x", "d_pm_per_V": {"d14": -11.4}, "refractive_indices_for_light_polarised": {"along a": 2.67, "along b": 2.367, "along c": 2.492}, "miller_ratio_pm_per_V": 0.064}, "structure": {"cell": {"a": 6.351, "b": 7.498, "c": 7.934}, "sites": [["Sr", "2a", 0, 0, 0], ["Au", "4h", 0.5, 0.3054, 0], ["Ge", "2d", 0, 0.5, 0], ["S", "8k", 0.1982, 0.3243, 0.1648]], "relaxed_in": "r²SCAN+rVV10", "starting_structure": "a calculated one from the Alexandria database"}, "ground_state": {"method": "r²SCAN+rVV10", "program": "dft", "energy_above_hull_meV_per_atom": 25, "magnetic_order": "none"}, "notes_on_the_results": {"notes": ["Miller's ratio is the powder's d over the cube of the mean linear susceptibility. The run bounds its own numerical error at 0.02 pm/V in an entry of d.", "The remaining notes are on the crystal's structure and ground state.", "At its size, the gap in r²SCAN+rVV10 is typically 20 to 40% too narrow, by our tests, and can be under half the real one."]}, "run_times": {"this_property": ["r²SCAN DFPT Raman tensors and χ⁽²⁾ with their ground state (8 atoms, 4×4×4 k-mesh, 6×6×6 k-mesh for the density and further k-points of its own for the field's response): 2.0 min on 16 vCPUs (AMD EPYC)."]}}